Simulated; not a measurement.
{"step": "OBO* → BO* + O*", "face": "Rh(211)", "about": "Part of a survey of atoms and small clusters of C, B, Si and P, some with N or O, which a precursor or co-reactant might leave in the thermal atomic layer deposition of Rh on itself. The slab was cut from the crystal at rev-vdW-DF2's lattice (a = 3.811 Å), and is 8.4 Å thick, with its lowest 50% of atoms held. It has (111) terraces three atoms wide, between (100) steps. In rev-vdW-DF2's tests of this slab with Cl, CO and an adatom, a finer k-mesh than the energies' moved an energy of adsorption by up to 0.02 eV (1.3%), a wider cell (where the site was the same) by 0.006 eV (0.4%), and more held layers by 0.03 eV (1.7%), where the percentages are of those energies' mean size. The clean slab has no moment in rev-vdW-DF2, but r²SCAN+rVV10 has a magnetic state that is 2 meV an atom lower, which isn't used.", "method": "Plane-wave PAW DFT in our DFT code. rev-vdW-DF2 made the structures and vibrations, from starts that learned potentials proposed, and r²SCAN+rVV10, optB88-vdW and RPBE are single points on those structures. optB88-vdW is close kin to rev-vdW-DF2, so their agreement shows little, and RPBE has no dispersion, so it binds large fragments too weakly. A star marks what is adsorbed. Each fragment is alone in its cell on a clean face, where a film that grows is crowded and rough. Energies are electronic, with no zero-point energy unless they say so. The slab is Rh72, with its lowest 36 atoms held, in a cell of 1.07 nm² by 22.5 Å, with a dipole correction. Its k-mesh is 2×2 shifted for structures and 3×3 for energies, which are extrapolated from a Gaussian smearing of 0.2 eV. Each energy had a search for lower electronic states. rev-vdW-DF2's also tested for a magnet, and the other methods have spin only where it found one. Wavenumbers are with the slab held still, so by the reduced mass the stretch of a bond to one of its atoms is too low, by up to about half where that atom is much the lighter. Reactants and products are each at their lowest found, and apart, from runs that aren't among those timed here. Atoms count as bonded within 1.22 times the sum of their covalent radii plus 0.1 Å, and hollows of different stacking aren't told apart.", "search": "The learned potential PET-MAD began 18 scans and 40 guesses with the bonds half made, and refined the lowest, which it also tried at 24 other places. Another learned potential climbed from 32 copies of the lowest tops. DFT tried 3 of the lowest paths, and a lower one may exist. Moves between sites and conformers are taken to be faster than the step. One calculator jumped between all these structures, which is the likely cause of any warning on its trajectory's energy.", "known_errors": ["Against 15 barriers of small molecules on Ru, Rh, Ir and NiAl, derived from measurements (three are those of functionals that match molecular beams, one of them RPBE), the mean absolute error was 0.41 eV (46% of the mean size) in rev-vdW-DF2, 0.50 (55%) in r²SCAN+rVV10, 0.35 (39%) in optB88-vdW and 0.16 (18%) in RPBE. On average rev-vdW-DF2 put the 7 from the gas 0.56 eV (77%) too low, the 5 splittings on the surface 0.29 eV (31%) too low and the 3 recombinations 0.28 eV (22%) too high. In rev-vdW-DF2, 29 differences between them of over 0.2 eV (0.87 on average) were 58% off, and 86% had the right sign. So rev-vdW-DF2 missed our pass mark (0.2 eV and 25%, with differences under 50% off and 85% right in sign). RPBE met it. Trends between faces are barely tested. No measured case had a halogen, a precursor or a large ligand, or was on Mo or a silicide.", "No measured case had B, Si, P, a bare cluster or a C–C scission, and the error in an energy of formation grows with each atom.", "A random 162 steps were searched again on PET-MAD alone, about three times as hard and from another seed. In rev-vdW-DF2 its top was over 0.1 eV lower (about 14% of a typical barrier) in 24, and that much higher in 11. Only 10 of the lower ones were converged saddles that lead to the products, and those were at most 0.5 eV lower.", "As a test of the program alone, VASP made r²SCAN+rVV10 single points on the same structures for 1099 steps of smaller fragments without spin. Its barriers differed from our DFT code's by a mean 0.004 eV (0.6% of their mean size), and by at most 0.03."], "outcome": "The top is a saddle that was converged on DFT's forces, with a negative curvature along its mode. DFT relaxations from its two sides gave the structures before and after it. Those could stop at 0.05 eV/Å, so either may be a shelf and no true minimum.", "top_above_the_reactants_eV": {"r²SCAN+rVV10": 1.54, "optB88-vdW": 1.57, "RPBE": 1.58}, "reaction_energy_eV": {"rev-vdW-DF2": 0.3, "r²SCAN+rVV10": 0.34, "optB88-vdW": 0.34, "RPBE": 0.2, "range": "0.14 eV, 47% of their mean size (0.04 eV without RPBE)", "signs": "agree"}, "rates": {"about": "By transition-state theory, at kT/h over the highest in free energy of the top and the two sides, with no tunnelling, diffusion or count of equivalent paths. Where two fragments meet, a constant is per site, and is to be multiplied by both coverages. The adsorbate's atoms vibrate harmonically on a rigid slab, with imaginary modes and those under 50 cm⁻¹ raised to that, which understates the entropy of what is loosely bound.", "°C": [200, 300, 400], "forward": {"rev-vdW-DF2_zero_point_change_to_the_top_eV": -0.05, "rev-vdW-DF2_prefactor_over_the_top_at_300_°C_per_s": "4.8e+12", "log10_rate_constant_per_s": {"rev-vdW-DF2": [-2.9, -0.1, 1.8], "r²SCAN+rVV10": [-3.3, -0.5], "optB88-vdW": [-3.6, -0.7, 1.3], "RPBE": [-3.6, -0.8, 1.3], "range_without_RPBE": [0.7, 0.6, 0.5]}}, "backward": {"rev-vdW-DF2_zero_point_change_to_the_top_eV": -0.02, "rev-vdW-DF2_prefactor_over_the_top_at_300_°C_per_s": "4.5e+12", "log10_rate_constant_per_s": {"rev-vdW-DF2": [0.0, 2.2, 3.8], "r²SCAN+rVV10": [0.0, 2.3, 3.8], "optB88-vdW": [-0.3, 2.0, 3.6], "RPBE": [-1.9, 0.7, 2.5], "range": [1.9, 1.6, 1.3], "range_without_RPBE": [0.3, 0.3, 0.2]}}}, "in_rev-vdW-DF2": {"apart": {"OBO*": "O to 1 Rh; B to 3 Rh; O to 2 Rh", "BO*": "B to 3 Rh; O to 2 Rh", "O*": "O to 2 Rh"}, "along_the_path": {"before": {"parting_B2–O3_Å": 1.33, "bonded": "O to 2 Rh; B to 3 Rh; O to 1 Rh"}, "top": {"eV_against_the_top_on_the_structures_mesh": 0.0, "parting_B2–O3_Å": 2.01, "bonded": "O to 2 Rh; B to 4 Rh; O to 3 Rh"}, "after": {"eV_against_the_top_on_the_structures_mesh": -0.11, "parting_B2–O3_Å": 2.45, "bonded": "O to 2 Rh; B to 4 Rh; O to 3 Rh"}}, "at_the_top": {"bonds_to_the_slab_Å": {"O1–Rh(s)": [2.2, 2.22], "B2–Rh(s)": [2.05, 2.16, 2.42, 2.5], "O3–Rh(s)": [2.0, 2.06, 2.1]}, "own_bonds_Å": {"O1–B2": 1.32}, "bader_charge_e": -0.87, "bader_charges_e": {"O1": -1.3, "B2": 1.23, "O3": -0.8}, "work_function_eV": {"clean": 5.15, "with_it": 5.38}, "d_band_centre_of_the_bonded_atoms_when_clean_eV": -1.78, "largest_move_of_a_slab_atom_Å": 0.14, "wavenumbers_cm-1": "329i 216 231 280 296 339 383 477 1292", "structure_Å": "O1 0.00 0.00 1.28; B2 0.57 0.57 0.23; O3 0.44 2.56 0.40; Rh(s) 0.33 -1.84 0.08; Rh(s) -1.84 -0.10 0.08; Rh(s) -0.37 1.71 -1.34; Rh(s) 1.78 -0.02 -1.31; Rh(s) 0.00 4.29 -0.64; Rh(s) 2.17 2.57 -0.61"}}, "run_times": ["a search for a fragment's poses with the learned potential PET-MAD (75 atoms): 361 s on 16 vCPUs (AMD EPYC).", "a search for a step's saddles with the learned potential PET-MAD (75 atoms): 756 s on 16 vCPUs (Intel Xeon).", "rev-vdW-DF2 search for a saddle and its ends in our DFT code, with the learned potential PET-MAD choosing the steps (75 atoms): 4,314 s on 16 vCPUs (Intel Xeon).", "rev-vdW-DF2 relaxation of a slab in our DFT code (72 atoms): 34 s on 16 vCPUs (AMD EPYC).", "rev-vdW-DF2 single point on a slab in our DFT code, with a search for lower electronic states, 3 runs (72 to 75 atoms): 15 to 305 s each on 16 vCPUs (AMD EPYC).", "r²SCAN+rVV10 single point on a slab in our DFT code, with a search for lower electronic states, 2 runs (72 to 75 atoms): 139 to 224 s each on 16 vCPUs (AMD EPYC, Intel Xeon).", "optB88-vdW single point on a slab in our DFT code, with a search for lower electronic states, 2 runs (72 to 75 atoms): 33 to 84 s each on 16 vCPUs (AMD EPYC, Intel Xeon).", "RPBE single point on a slab in our DFT code, with a search for lower electronic states, 2 runs (72 to 75 atoms): 38 to 62 s each on 16 vCPUs (AMD EPYC, Intel Xeon).", "searches for saddles and their ends with a learned potential, and not DFT (75 atoms): 17 s on one shared H100.", "rev-vdW-DF2 force constants of an adsorbate by finite differences in our DFT code (75 atoms): 252 s on 16 vCPUs (AMD EPYC)."]}